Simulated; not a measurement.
{"formula": "La2Co3PdAs4", "space_group": "P-4m2", "property": "relaxed structure and formation energy", "method": {"name": "r²SCAN", "program": "dft", "known_error": "On magnetic metals in our tests, it missed measured formation enthalpies by 0.08 eV per atom and volumes by 2% on average. Its competing phases and elements may have used any of our builds. Put on one zero, their energies agreed within 0.13 meV per atom in nine of ten, but about one magnetic run in fifty ended in another state."}, "notes": ["A learned potential took the relaxation's first steps, and DFT finished it. No distortion of lower symmetry was looked for, except any that an order of spins or orbitals brings, so the crystal may be unstable against one.", "The hull is built from a list of measured and predicted phases of these elements, in the same method. Most of those were relaxed by a learned potential and then loosely by DFT, which in a few left the potential's cell as it was.", "In our tests the cohesive energies of 22 transition metals missed by 0.4 eV per atom on average, and a compound carries its elements' errors in proportion.", "The states at the Fermi level are averaged over about 0.1 eV.", "A label such as Co1 counts that element's sites, in the structure's order.", "Our list of phases has no other structure of this formula, so none was compared.", "r²SCAN puts the magnetic metals Cr, Fe and Co too low in energy beside many of their compounds, so one that has been made can seem unstable, most of all where that element is among its competing phases. In our tests, the formation energies of CoSb, Co₂P, Zr₂Co, HfCo₂, FeGe, FeSi and Cr₃Si lay about 0.1 to 0.2 eV per atom above measured ones, but those of Pt's alloys with Cr or Fe (CrPt₃, FePt, FePt₃ and Fe₃Pt) lay about as far below.", "r²SCAN can give a metal moments that are too large, or that the real one lacks, and can choose the wrong order."], "caution": "Some of these results are doubtful; see the notes after them.", "values": {"formation_energy_eV_per_atom": -0.835, "energy_above_hull_meV_per_atom": 40, "cohesive_energy_eV_per_atom": 4.6, "band_gap_eV": 0.0, "states_at_fermi_level_per_eV_per_atom": 0.39, "unenhanced_sommerfeld_coefficient_mJ_per_K2_per_mol_of_atoms": 0.93, "density_g_per_cm3": 8.18, "volume_Å3_per_atom": 17.47, "magnetic_order": "antiferromagnetic", "kind_of_order_is_decided_in_this_method": false, "net_moment_μB_per_formula_unit": 0.0, "dimensions_of_bonding": 3, "is_polar": false, "nearest_neighbours_Å": {"Co–As": 2.36, "Pd–As": 2.56, "La–As": 3.16}, "neighbours": {"La": "8 As (4 at 3.16 and 4 at 3.20 Å), 7 Co (2 at 3.27, 4 at 3.29 and 1 at 3.34 Å) and 2 Pd at 3.27 Å [1 more As at 3.89 Å]", "Co1": "4 As at 2.56 Å, 4 Pd at 3.01 Å and 4 La at 3.27 Å [CoAs₄ tetrahedron]", "Co2": "5 As (4 at 2.36 and 1 at 2.38 Å) and 5 La (4 at 3.29 and 1 at 3.34 Å) [distorted CoAs₅ square pyramid]", "Pd": "4 As at 2.56 Å, 4 Co at 3.01 Å and 4 La at 3.27 Å [PdAs₄ tetrahedron]", "As1 and As2": "4 Co at 2.36 Å and 4 La at 3.16 Å", "As3": "3 Co (1 at 2.38 and 2 at 2.56 Å), 2 Pd at 2.56 Å and 4 La at 3.20 Å"}, "shortest_distances_of_other_pairs_Å": {"Co–Co": 3.63}, "lowest_mixture_of_other_formulas": [{"formula": "LaCoPdAs2", "space_group": "P4/nmm", "share_of_atoms": 0.5, "formation_energy_eV_per_atom": -0.931, "structure_is_by_analogy": true}, {"formula": "LaAs", "space_group": "Fm-3m", "share_of_atoms": 0.2, "formation_energy_eV_per_atom": -1.838, "structure_is_from": "the Materials Project"}, {"formula": "CoAs2", "space_group": "P2_1/c", "share_of_atoms": 0.15, "formation_energy_eV_per_atom": -0.277, "structure_is_from": "the Materials Project"}, {"formula": "Co", "share_of_atoms": 0.15}], "energy_above_that_mixture_meV_per_atom": 40}, "structure": {"cell": {"a": 4.262, "c": 9.615}, "sites": [["La", "2g", 0, 0.5, 0.2578], ["Co", "1a", 0, 0, 0], ["Co", "2g", 0, 0.5, 0.6055], ["Pd", "1b", 0.5, 0.5, 0], ["As", "1c", 0.5, 0.5, 0.5], ["As", "1d", 0, 0, 0.5], ["As", "2g", 0, 0.5, 0.8531]], "relaxed_in": "r²SCAN", "before_relaxation": {"source": "a calculated one from the Alexandria database", "space_group": "P-4m2", "cell": {"a": 4.264, "c": 9.667}, "sites": [["La", "2g", 0, 0.5, 0.2568], ["Co", "1a", 0, 0, 0], ["Co", "2g", 0, 0.5, 0.6089], ["Pd", "1b", 0.5, 0.5, 0], ["As", "1c", 0.5, 0.5, 0.5], ["As", "1d", 0, 0, 0.5], ["As", "2g", 0, 0.5, 0.8546]]}}, "notes_on_the_results": {"notes": ["Through its 8 As, La shares faces with 4 La and 5 Co, edges with 4 La, 2 Co and 2 Pd, and corners with 4 La, 8 Co and 4 Pd. Through its 4 As, Co1 shares edges with 4 La and 4 Pd, and corners with 8 La and 8 Co (Co–As–Co 113 to 124°). Through its 5 As, Co2 shares faces with 5 La, edges with 4 Co, and corners with 4 La, 6 Co (Co–As–Co 124 to 129°) and 2 Pd. Through its 4 As, Pd shares edges with 4 La and 4 Co, and corners with 8 La, 4 Co and 4 Pd (Pd–As–Pd 113°).", "The formation energy is relative to double hcp La, ferromagnetic fcc Co (lower in r²SCAN than its usual form), fcc Pd (ferromagnetic in r²SCAN, unlike the real metal; the moments lower that metal by about 10 meV per Pd atom) and black As (not its usual form).", "The magnetic order is undecided, since the lowest states are too close to rank with confidence."]}, "run_times": {"relaxation_and_ground_state": ["The learned potential PET-OMat, first guess at the structure, which DFT may not use (10 atoms): 8 s on 4 vCPUs (AMD EPYC).", "r²SCAN single point, 3 runs (10 atoms): from 18 s (256 k-points, light settings) to 31 s (256 k-points, spin-polarised, light settings) on 4 vCPUs (AMD EPYC), summing to 73 s.", "r²SCAN single point, 10 runs (spin-polarised): from 19 s (20 atoms, 128 k-points, light settings) to 2.9 min (40 atoms, 128 k-points) on 16 vCPUs (AMD EPYC), summing to 8.2 min.", "r²SCAN relaxation, 3 runs (spin-polarised, 5 steps): from 22 s (10 atoms, 256 k-points) to 3.5 min (40 atoms, 72 k-points) on 16 vCPUs (AMD EPYC), summing to 4.7 min.", "r²SCAN single point with band energies (20 atoms, 256 k-points, bands at 91 k-points, spin-polarised): 1.8 min on 16 vCPUs (AMD EPYC).", "Together these used 4.0 vCPU-hours."]}}